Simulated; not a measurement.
{"formula": "Ag2In3Sn4", "space_group": "C2/m", "property": "Bader charges", "method": {"name": "r²SCAN, with Bader's analysis of the density", "program": "our DFT code", "known_error": "In our tests on over 100 crystals, our DFT code's and VASP's mean charges of an element differed by 0.01 e in the median, and by about 0.3 e at most, in perchlorates, where our DFT code's match a calculation with all the electrons."}, "notes": ["Sites are numbered by element in the order of the structure's list, and are given only where an element's atoms differ by 0.05 e or more.", "A Bader charge is not an oxidation state: in a salt it's usually smaller, and in an alloy it also counts how the atoms share the space.", "Our own script averages the atoms' charges, and gives any maximum of the density on a bond between two like atoms of a non-metal or metalloid to those atoms.", "Electrons between the atoms, as in an electride, count as an atom's unless the density has a maximum there.", "The values leave out spin–orbit coupling.", "The remaining notes are on the crystal's structure and ground state.", "r²SCAN puts grey tin, the reference for Sn, about 0.1 eV per atom too far below white tin, the metal (against the real difference in Mehl et al., arXiv:2010.07168). So a metal's formation energy can be about 0.1 eV too high for each Sn atom, as our fit to measured intermetallics also finds, with a wide scatter. That changes its energy above the hull only where elemental Sn is a competing phase."], "structure": {"cell": {"a": 12.632, "b": 4.209, "c": 8.779, "beta": 103.25}, "sites": [["Ag", "4i", 0.2773, 0, 0.6108], ["In", "2a", 0, 0, 0], ["In", "4i", 0.368, 0, 0.3114], ["Sn", "4i", 0.0601, 0, 0.3625], ["Sn", "4i", 0.3161, 0, 0.9381]], "relaxed_in": "r²SCAN", "starting_structure": "a calculated one from the Alexandria database"}, "values": {"mean_charges_e": {"Ag": -0.34, "In": 0.26, "Sn": -0.03}, "charges_of_unlike_sites_e": {"In1": 0.19, "In2": 0.3, "Sn1": 0.01, "Sn2": -0.06}, "mean_basin_volumes_Å3": {"Ag": 20.6, "In": 25.1, "Sn": 27.7}}, "ground_state": {"method": "r²SCAN", "program": "our DFT code", "energy_above_hull_meV_per_atom": 105, "magnetic_order": "none"}, "run_times": {"this_property": ["Our DFT code, r²SCAN single point with Bader charges (9 atoms, 400 k-points): 13 s on 16 vCPUs (AMD EPYC)."]}}